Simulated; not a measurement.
{"formula": "KSbO(OH)4", "space_group": "P-1", "property": "refractive index and optical absorption", "method": {"name": "r²SCAN by independent particles, moved to HSE06's gap, without excitons, local fields, phonons or spin–orbit coupling", "program": "dft", "known_error": "In our tests on 54 crystals with direct gaps over 1.2 eV, it missed the refractive index measured below the gap by 3% on average, while Abbe numbers were about a quarter too high, and absorption near the edge was often only half the measured."}, "notes": ["If p, d or f levels of Sb form a band edge, spin–orbit coupling mixes them, which can brighten a weak or forbidden transition, though not one that parity forbids, and can shrink the spread between polarisations.", "The remaining notes are on the crystal's structure and ground state.", "The gap in r²SCAN is typically 20 to 30% too narrow, by our tests."], "values": {"refractive_index_at_long_wavelengths": 1.62, "electronic_permittivity": 2.64, "refractive_index_at_589_nm": 1.64, "refractive_index_at_589_nm_by_polarisation": {"nearly perpendicular to the bc plane": 1.63, "at 19° from b": 1.64, "at 12° from c": 1.65}, "birefringence_at_long_wavelengths": 0.022, "birefringence_at_589_nm": 0.023, "abbe_number": 57, "onset_of_direct_absorption_at_1_per_μm_eV": 5.77, "onset_above_band_gap_eV": 0.49, "onset_of_direct_absorption_at_10_per_μm_eV": 6.43, "direct_absorption_at_589_nm_per_μm": 0, "efficiency_of_an_ideal_solar_cell_0.5_μm_thick_by_direct_absorption_percent": 0.0}, "structure": {"cell": {"a": 5.915, "b": 6.436, "c": 7.17, "alpha": 96.22, "beta": 107.07, "gamma": 111.81}, "sites": [["K", "2i", 0.1906, 0.0386, 0.2805], ["Sb", "2i", 0.4707, 0.657, 0.1559], ["O", "2i", 0.2199, 0.6001, 0.2984], ["O", "2i", 0.2405, 0.7556, 0.9598], ["O", "2i", 0.2931, 0.3283, 0.9961], ["O", "2i", 0.3007, 0.4141, 0.6138], ["O", "2i", 0.3277, 0.0165, 0.6956], ["H", "2i", 0.0759, 0.623, 0.8758], ["H", "2i", 0.1527, 0.4125, 0.6468], ["H", "2i", 0.2743, 0.5437, 0.4187], ["H", "2i", 0.3145, 0.9187, 0.7924]], "relaxed_in": "r²SCAN", "starting_structure": "a guess, made by putting other elements into another crystal's structure, and relaxing or resizing it with learned potentials"}, "ground_state": {"method": "r²SCAN", "program": "dft", "energy_above_hull_meV_per_atom": 0, "magnetic_order": "none"}, "notes_on_the_results": {"notes": ["Every transition is moved up by 1.16 eV, which makes the least direct gap 5.30 eV, as in HSE06. The band gap in HSE06 is 5.28 eV, and without phonons nothing is absorbed between the two.", "The transition across r²SCAN's least direct gap, at Γ, is weak: its Kane energy 2|p|²/m is 0.14 eV, as a mean over polarisations. The first transition at that point whose mean Kane energy is 1 eV or more lies 0.91 eV higher.", "Direct absorption that is under 1 per μm, but can still matter in a thick piece, begins at the least direct gap of 5.30 eV.", "Some polarisation reaches 1 per μm at 5.68 eV, and at 6.09 eV all of them do, a spread of 0.41 eV. The first polarisation lies at 18° from a and the last at 34° from b, 84° apart.", "Up to 12 eV, the mean ε₂, smoothed by 0.1 eV, has peaks of 1.2 at 7.2 eV and 3.0 at 10.8 eV.", "The onsets share the error of HSE06's gap. In our tests on crystals other than halides to which it gave 4 to 6 eV, HSE06 missed 14 measured band gaps by 0.4 eV on average, nearly always too narrow, and 28 edges of absorption by as much, either way."]}, "run_times": {"this_property": ["HSE06 single point with band energies (22 atoms, 24 k-points, bands at 5 k-points): 13 s on 16 vCPUs (Intel Xeon).", "r²SCAN single point with independent-particle optics (22 atoms, 80 k-points, 114 bands, k·p interpolation between the k-points): 24 s on 16 vCPUs (Intel Xeon).", "r²SCAN single point with independent-particle optics (22 atoms, 80 k-points, 1 k-point for the optics, 35 empty bands): 6 s on 16 vCPUs (AMD EPYC).", "Together these used 11 vCPU-minutes."]}}